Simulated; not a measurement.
{"formula": "RbCdRhF6", "space_group": "Imma", "property": "relaxed structure and formation energy", "method": {"name": "r²SCAN", "program": "dft", "known_error": "On oxides and halides in our tests, it missed measured formation enthalpies by 0.07 eV per atom and volumes by 1% on average. Its competing phases and elements may have used any of our builds. Put on one zero, their energies agreed within 0.13 meV per atom in nine of ten, but about one magnetic run in fifty ended in another state."}, "notes": ["A learned potential took the relaxation's first steps, and DFT finished it. No distortion of lower symmetry was looked for, except any that an order of spins or orbitals brings, so the crystal may be unstable against one.", "The hull is built from a list of measured and predicted phases of these elements, in the same method. Most of those were relaxed by a learned potential and then loosely by DFT, which in a few left the potential's cell as it was.", "In our tests the cohesive energies of 22 transition metals missed by 0.4 eV per atom on average, and a compound carries its elements' errors in proportion.", "A label such as F1 counts that element's sites, in the structure's order.", "The formation energy is relative to bcc Rb, hcp Cd, fcc Rh and F₂ molecules.", "Our list of phases has no other structure of this formula, so none was compared.", "In our tests on compounds of Rh, Ir, Pd, Pt or Au with oxygen or a halogen, the gap in r²SCAN was typically 30 to 50% narrower than HSE06's, which may itself be too wide."], "values": {"formation_energy_eV_per_atom": -2.315, "energy_above_hull_meV_per_atom": 32, "cohesive_energy_eV_per_atom": 3.71, "band_gap_eV": 1.58, "gap_is_direct": true, "least_direct_gap_eV": 1.58, "density_g_per_cm3": 4.48, "volume_Å3_per_atom": 17.07, "magnetic_order": "none", "dimensions_of_bonding": 3, "is_polar": false, "nearest_neighbours_Å": {"Rh–F": 1.97, "Cd–F": 2.18, "Rb–F": 2.99}, "neighbours": {"Rb": "6 F (1 at 2.99, 4 at 3.13 and 1 at 3.37 Å) [4 more F at 3.61 Å]", "Cd": "6 F (2 at 2.18 and 4 at 2.23 Å) [CdF₆ octahedron, angles 78 to 102°]", "Rh": "6 F (4 at 1.97 and 2 at 1.98 Å) [RhF₆ octahedron, angles 82 to 98°]", "F1": "2 Rh at 1.98 Å (145° apart) and 1 Rb at 3.37 Å", "F2": "2 Cd at 2.18 Å (122° apart) and 1 Rb at 2.99 Å", "F3": "1 Rh at 1.97 Å, 1 Cd at 2.23 Å (Rh–F–Cd 128°) and 1 Rb at 3.13 Å"}, "shortest_distances_of_other_pairs_Å": {"Rh–Rh": 3.78, "Cd–Rh": 3.79, "Cd–Cd": 3.8}, "lowest_mixture_of_other_formulas": [{"formula": "Rb2RhF5", "space_group": "P2_12_12_1", "share_of_atoms": 0.444, "formation_energy_eV_per_atom": -2.502, "structure_is_by_analogy": true}, {"formula": "CdF2", "space_group": "Fm-3m", "share_of_atoms": 0.333, "formation_energy_eV_per_atom": -2.495, "structure_is_from": "the Materials Project"}, {"formula": "RhF3", "space_group": "R-3c", "share_of_atoms": 0.222, "formation_energy_eV_per_atom": -1.811, "structure_is_from": "the Materials Project"}], "energy_above_that_mixture_meV_per_atom": 32}, "structure": {"cell": {"a": 7.555, "b": 7.605, "c": 10.693}, "sites": [["Rb", "4e", 0, 0.25, 0.621], ["Cd", "4a", 0, 0, 0], ["Rh", "4c", 0.25, 0.25, 0.25], ["F", "4e", 0, 0.25, 0.3061], ["F", "4e", 0, 0.25, 0.9005], ["F", "16j", 0.2296, 0.0624, 0.1235]], "relaxed_in": "r²SCAN", "before_relaxation": {"source": "a calculated one from the Alexandria database", "space_group": "Imma", "cell": {"a": 7.645, "b": 7.727, "c": 10.966}, "sites": [["Rb", "4e", 0, 0.25, 0.6297], ["Cd", "4a", 0, 0, 0], ["Rh", "4c", 0.25, 0.25, 0.25], ["F", "4e", 0, 0.25, 0.3077], ["F", "4e", 0, 0.25, 0.9016], ["F", "16j", 0.2281, 0.0609, 0.1254]]}}, "notes_on_the_results": {"notes": ["Through its 6 F, Cd shares corners with 2 Cd (Cd–F–Cd 122°) and 4 Rh. Through its 6 F, Rh shares corners with 4 Cd and 2 Rh (Rh–F–Rh 145°). That count leaves out Rb.", "No moments survive from a start with parallel spins.", "The band gap is direct, at Γ. The valence bands are as high at the zone-boundary point k = (0, 0, 1), to within 0.01 eV. Here k is in the reciprocal axes of the conventional cell."]}, "run_times": {"relaxation_and_ground_state": ["The learned potential PET-MAD, first guess at the structure, which DFT may not use (18 atoms): 14 s on 4 vCPUs (AMD EPYC).", "r²SCAN single point, 2 runs (18 atoms): 21 s (5×5×5 k-mesh) and 23 s (3×3×3 k-mesh, spin-polarised) on 4 vCPUs (Intel Xeon).", "r²SCAN relaxation (18 atoms, 3×3×3 k-mesh, 7 steps): 22 s on 4 vCPUs (Intel Xeon).", "r²SCAN single point with band energies (18 atoms, 3×3×3 k-mesh, bands at 55 k-points): 9 s on 16 vCPUs (AMD EPYC).", "r²SCAN single point with band energies (18 atoms, 3×3×3 k-mesh, bands at 8 k-points): 14 s on 4 vCPUs (Intel Xeon).", "Together these used 8.7 vCPU-minutes."]}}